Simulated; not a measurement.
{"material": "amorphous SiO₂/largely crystalline HfO₂ with an oxide layer of 50% Ac and 50% Sn", "family": "dipole layers between amorphous silica and largely crystalline hafnia", "design": {"dopant": "Ac", "codopant": "Sn", "share": 50}, "added_cations_1e14_per_cm2": {"Ac": 3.63, "Sn": 3.63}, "method": "Learned potentials made this structure. NEP89 quenched the two films, and PET-MAD relaxed them, and then, with every mass set to 25 u, melted the middle of the stack at 5000 K, held it at 3200 K for 4.5 ps, cooled it to 1400 K in 9 ps and then to 100 K, and relaxed it. r²SCAN at 500 eV (PAW, Γ point, dipole correction) then relaxed it for up to 12 steps, towards 0.12 eV/Å. Atoms tagged 0 stayed where the potentials put them, and those tagged 2 moved as one body. The undoped stacks' and crystalline oxides' values were calculated beforehand in the DFT code, with the same PAW files. A threshold shift is the vacuum step of a blank, which is the same stack with a layer of HfO₂, less this stack's.", "check_against_measurements": "This method missed its check: for six elements, differences between mean shifts were 0.32 V off, where 0.25 was allowed and predicting no change gives 0.44. That supports a large change's direction, and not its size. The other quantities are unchecked. No measured shift was compared for Ac. No measured shift was compared for Sn.", "limits": "There is no silicon channel, gate metal or fixed charge, and the layer was put at the interface by hand. The potentials have no explicit long-range electrostatics. PET-MAD's energies favour large dipoles more than r²SCAN's do, so it probably exaggerates differences between layers. The slab's free faces can set its gap. The melt's height is fixed by an assumed volume for each oxide, which the added thickness mostly repeats.", "note": "This is one small glass. Its step scatters from glass to glass by 0.6 to 1.2 V, depending on the layer, so only the mean of many is a prediction. A state's shares are as the DFT code divides it among the atoms, and another division would give other shares.", "zero_of_the_shifts": "The blank only adds HfO₂ to HfO₂, which should shift nothing, yet its vacuum step lies 0.26 ± 0.05 V from that of the stack with no layer, for an unknown cause. So the zero of these shifts is unsure by about that much, and those from the blank were mostly more negative than the measured ones.", "threshold_shift_of_all_cells_V": {"mean": -0.503, "standard_error": 0.077, "cells": 111, "mean_from_the_stack_with_no_layer": -0.244}, "r2SCAN": {"vacuum_step_hafnia_less_silica_eV": -0.889, "slab_gap_eV": 1.553, "highest_filled_state_shares": {"O": 0.94, "Si": 0.0, "Hf": 0.04, "Sn": 0.01, "Ac": 0.01}, "lowest_empty_state_shares": {"O": 0.54, "Si": 0.03, "Hf": 0.01, "Sn": 0.42, "Ac": 0.01}, "threshold_shift_V": -0.506, "largest_force_left_eV_per_angstrom": 2.205, "dopants": {"Ac": {"effective_coordination_number": 5.76, "oxygen_bond_angstrom": 2.548, "share_of_its_oxygens_on_Si": 0.48, "share_of_its_oxygens_on_Hf": 0.61}, "Sn": {"effective_coordination_number": 4.16, "oxygen_bond_angstrom": 1.982, "share_of_its_oxygens_on_Si": 0.25, "share_of_its_oxygens_on_Hf": 0.56}}, "Si_O_Si_bridges": 42, "oxygens_on_one_Si": 12, "O_O_bonds": 0}, "structure_from_the_learned_potentials": {"cell_angstrom": [10.5, 10.5, 30.0], "elements": "O O Si O Si O O O O O Si Si O O O O O O O Si O O Si O O O O O Si O O O O Si O Si O Si O O Si O O O Si O O O Si O Si Si Si Si Si O O O O O O O O O Si Si Si Si O Si O Si O O O Hf O O O O O O O Hf Hf O O O O O Hf Hf O O O O O O Hf Hf O O Hf O Hf O O Hf Hf O Hf Hf O O Hf O Hf O O Hf O O O O O O Hf O Hf O O Hf O O O Hf O Hf Hf O O Hf Hf O Sn Ac Sn O O O O Ac O O O O Sn O O O O Ac O O Sn Ac", "tags": "1110110010000111110001001100101010111010100110110100000000110000011111112122121211122221112122111121111112211221122212222121222211221112112221121111111111111111111111", "positions_angstrom": [[0.756, 3.5, 11.811], [10.249, 3.92, 9.46], [2.03, 0.565, 9.707], [2.556, 7.418, 8.926], [10.437, 2.768, 10.608], [9.421, 2.861, 18.491], [2.048, 0.667, 8.099], [3.734, 3.728, 6.166], [1.586, 9.544, 10.072], [0.396, 8.59, 7.882], [4.088, 7.032, 8.576], [5.14, 9.681, 7.047], [4.251, 5.845, 7.488], [6.96, 0.305, 13.88], [9.43, 7.784, 12.478], [7.095, 3.434, 15.524], [0.131, 7.361, 10.092], [0.989, 6.076, 12.16], [7.866, 5.01, 7.777], [4.957, 4.532, 6.85], [5.914, 10.472, 8.248], [8.207, 0.006, 9.57], [1.022, 4.642, 8.74], [4.654, 8.32, 7.786], [6.397, 1.55, 10.654], [6.361, 8.788, 10.378], [7.579, 8.41, 8.077], [7.849, 2.363, 8.516], [8.166, 3.62, 14.333], [9.134, 9.117, 6.005], [8.838, 2.202, 13.953], [1.551, 3.405, 7.828], [7.054, 4.322, 10.179], [1.189, 8.236, 9.23], [9.066, 5.582, 11.259], [10.162, 6.738, 11.496], [4.622, 8.011, 12.349], [7.139, 3.821, 8.596], [2.105, 5.581, 15.284], [9.204, 5.132, 5.634], [1.772, 4.763, 11.599], [6.347, 9.361, 5.972], [3.873, 10.435, 6.374], [2.031, 4.972, 9.972], [10.178, 8.802, 13.534], [7.524, 7.031, 5.89], [6.669, 6.47, 11.801], [0.828, 1.523, 10.169], [2.306, 0.413, 6.516], [3.445, 0.943, 10.338], [7.704, 5.474, 6.228], [7.001, 9.549, 9.072], [0.225, 5.644, 6.021], [2.143, 3.384, 6.286], [7.676, 8.526, 6.452], [5.615, 3.677, 8.067], [6.231, 4.824, 5.822], [2.024, 1.841, 5.782], [4.87, 6.713, 9.939], [8.961, 2.207, 10.941], [0.423, 7.21, 5.565], [0.58, 5.734, 7.615], [1.295, 9.807, 5.85], [1.266, 4.502, 5.457], [0.193, 8.676, 6.29], [5.571, 7.569, 11.154], [7.546, 5.114, 11.494], [7.833, 1.54, 9.963], [7.476, 4.324, 12.951], [8.561, 0.625, 14.261], [6.184, 0.157, 16.337], [5.749, 10.247, 14.829], [9.185, 6.994, 22.709], [2.677, 2.676, 14.501], [7.436, 9.746, 24.482], [5.688, 8.458, 24.102], [6.244, 8.216, 19.259], [2.19, 4.474, 22.519], [4.222, 7.839, 17.28], [3.939, 2.064, 24.541], [0.05, 7.541, 17.347], [7.457, 3.144, 20.391], [3.845, 5.665, 20.822], [9.192, 3.215, 24.107], [0.437, 0.63, 23.008], [5.693, 4.466, 22.522], [0.441, 2.064, 24.536], [4.944, 5.709, 14.586], [0.419, 0.5, 20.811], [0.864, 2.095, 16.767], [9.186, 8.458, 24.101], [9.328, 9.715, 20.372], [3.933, 9.748, 24.476], [7.437, 7.306, 24.529], [3.924, 3.13, 20.64], [2.22, 0.381, 18.873], [3.949, 0.433, 20.874], [5.404, 0.075, 18.695], [7.437, 5.875, 23.002], [10.295, 9.377, 16.621], [9.823, 10.394, 18.446], [5.64, 5.657, 18.882], [5.597, 9.688, 20.458], [2.22, 2.96, 18.801], [5.852, 8.86, 17.322], [3.934, 7.308, 24.528], [3.937, 4.503, 24.474], [2.216, 9.55, 20.378], [3.903, 1.716, 19.022], [0.433, 9.749, 24.473], [3.936, 5.877, 23.002], [0.355, 7.044, 19.314], [7.474, 5.672, 20.826], [7.441, 2.062, 24.543], [3.938, 0.63, 23.014], [0.439, 4.505, 24.47], [3.771, 6.9, 19.104], [5.691, 9.716, 22.524], [2.188, 6.996, 22.704], [5.692, 3.212, 24.109], [2.19, 1.744, 22.72], [1.251, 8.699, 13.378], [5.687, 6.99, 22.712], [0.417, 5.637, 20.866], [2.185, 9.72, 22.518], [9.19, 4.469, 22.519], [2.19, 3.216, 24.105], [5.69, 1.741, 22.727], [0.576, 1.719, 18.919], [3.978, 8.382, 20.514], [9.188, 1.745, 22.723], [7.439, 0.627, 23.015], [9.585, 8.314, 14.982], [8.898, 7.936, 19.567], [2.058, 5.621, 18.795], [2.186, 8.46, 24.098], [7.255, 7.347, 17.04], [5.695, 4.18, 20.331], [0.436, 5.879, 22.997], [7.442, 4.502, 24.477], [9.181, 9.72, 22.522], [9.172, 4.116, 20.314], [2.186, 4.264, 20.386], [0.438, 7.309, 24.524], [4.704, 1.656, 11.737], [3.225, 7.999, 14.378], [2.491, 1.234, 15.867], [1.58, 9.94, 15.926], [3.953, 1.694, 17.014], [9.23, 5.466, 18.712], [9.541, 10.289, 13.28], [7.173, 6.601, 14.703], [0.468, 8.484, 20.763], [2.096, 8.094, 18.977], [9.197, 4.769, 14.876], [7.48, 0.036, 20.805], [7.486, 6.614, 18.972], [5.847, 8.596, 15.054], [3.159, 4.621, 12.383], [4.18, 10.497, 14.518], [0.432, 3.098, 20.536], [0.396, 4.587, 16.63], [5.513, 2.937, 18.71], [8.895, 0.305, 15.82], [3.451, 4.461, 14.361], [7.286, 2.025, 17.532]]}, "structure_after_r2SCAN": {"cell_angstrom": [10.5, 10.5, 30.0], "elements": "O O Si O Si O O O O O Si Si O O O O O O O Si O O Si O O O O O Si O O O O Si O Si O Si O O Si O O O Si O O O Si O Si Si Si Si Si O O O O O O O O O Si Si Si Si O Si O Si O O O Hf O O O O O O O Hf Hf O O O O O Hf Hf O O O O O O Hf Hf O O Hf O Hf O O Hf Hf O Hf Hf O O Hf O Hf O O Hf O O O O O O Hf O Hf O O Hf O O O Hf O Hf Hf O O Hf Hf O Sn Ac Sn O O O O Ac O O O O Sn O O O O Ac O O Sn Ac", "tags": "1110110010000111110001001100101010111010100110110100000000110000011111112122121211122221112122111121111112211221122212222121222211221112112221121111111111111111111111", "positions_angstrom": [[0.991, 3.411, 11.707], [10.258, 3.954, 9.496], [1.953, 0.572, 9.709], [2.556, 7.418, 8.926], [10.444, 2.774, 10.613], [9.952, 3.385, 17.954], [2.048, 0.667, 8.099], [3.734, 3.728, 6.166], [1.572, 9.545, 10.086], [0.396, 8.59, 7.882], [4.088, 7.032, 8.576], [5.14, 9.681, 7.047], [4.251, 5.845, 7.488], [7.709, 0.485, 13.283], [9.612, 7.87, 12.378], [7.55, 3.383, 15.274], [0.182, 7.288, 10.049], [1.07, 5.97, 12.12], [7.866, 5.01, 7.777], [4.957, 4.532, 6.85], [5.914, 10.472, 8.248], [8.112, 0.069, 9.635], [1.022, 4.642, 8.74], [4.654, 8.32, 7.786], [6.3, 1.682, 10.802], [6.364, 8.812, 10.366], [7.579, 8.41, 8.077], [7.849, 2.363, 8.516], [8.486, 3.797, 14.068], [9.134, 9.117, 6.005], [9.438, 2.554, 13.554], [1.551, 3.405, 7.828], [7.079, 4.314, 10.148], [1.189, 8.236, 9.23], [9.137, 5.596, 11.271], [10.276, 6.704, 11.477], [4.644, 7.96, 12.215], [7.139, 3.821, 8.596], [2.572, 5.523, 14.887], [9.204, 5.132, 5.634], [1.947, 4.738, 11.5], [6.347, 9.361, 5.972], [3.873, 10.435, 6.374], [2.092, 5.001, 9.887], [10.525, 8.977, 13.249], [7.524, 7.031, 5.89], [6.801, 6.542, 11.658], [0.69, 1.473, 10.071], [2.306, 0.413, 6.516], [3.32, 0.996, 10.498], [7.704, 5.474, 6.228], [7.001, 9.549, 9.072], [0.225, 5.644, 6.021], [2.143, 3.384, 6.286], [7.676, 8.526, 6.452], [5.615, 3.677, 8.067], [6.231, 4.824, 5.822], [2.024, 1.841, 5.782], [4.938, 6.669, 9.871], [8.927, 2.282, 10.945], [0.423, 7.21, 5.565], [0.58, 5.734, 7.615], [1.295, 9.807, 5.85], [1.266, 4.502, 5.457], [0.193, 8.676, 6.29], [5.618, 7.544, 11.062], [7.608, 5.143, 11.407], [7.766, 1.603, 10.022], [7.514, 4.306, 12.797], [9.198, 0.964, 13.815], [6.467, 0.579, 15.607], [6.403, 10.517, 14.096], [9.664, 7.573, 22.121], [3.766, 2.491, 13.501], [7.914, 10.326, 23.894], [6.167, 9.037, 23.515], [6.658, 8.743, 18.69], [2.668, 5.053, 21.931], [4.629, 8.274, 16.705], [4.418, 2.643, 23.953], [0.664, 7.972, 16.788], [7.978, 3.641, 19.87], [4.336, 6.199, 20.271], [9.67, 3.794, 23.519], [0.916, 1.209, 22.42], [6.172, 5.045, 21.934], [0.92, 2.643, 23.948], [5.398, 5.853, 14.33], [0.916, 1.045, 20.218], [1.25, 2.614, 16.12], [9.665, 9.038, 23.513], [9.814, 10.216, 19.829], [4.411, 10.327, 23.889], [7.915, 7.885, 23.941], [4.396, 3.68, 19.989], [2.71, 0.932, 18.196], [4.418, 1.028, 20.24], [5.777, 0.571, 18.03], [7.916, 6.454, 22.415], [10.792, 9.812, 16.182], [10.315, 10.928, 17.916], [6.107, 6.179, 18.329], [6.038, 10.258, 19.864], [2.64, 3.53, 18.192], [6.232, 9.335, 16.726], [4.413, 7.887, 23.941], [4.416, 5.082, 23.887], [2.702, 10.124, 19.789], [4.361, 2.323, 18.381], [0.912, 10.328, 23.885], [4.414, 6.456, 22.415], [0.869, 7.576, 18.779], [7.95, 6.213, 20.245], [7.92, 2.641, 23.956], [4.417, 1.209, 22.427], [0.918, 5.084, 23.882], [4.249, 7.442, 18.615], [6.17, 10.296, 21.936], [2.667, 7.576, 22.117], [6.17, 3.791, 23.521], [2.669, 2.323, 22.133], [1.548, 8.568, 13.15], [6.166, 7.569, 22.124], [0.892, 6.173, 20.294], [2.664, 10.299, 21.931], [9.668, 5.048, 21.931], [2.669, 3.795, 23.517], [6.169, 2.32, 22.14], [1.056, 2.245, 18.438], [4.45, 8.955, 19.988], [9.667, 2.324, 22.135], [7.918, 1.206, 22.428], [9.819, 8.747, 14.704], [9.383, 8.5, 18.92], [2.559, 6.179, 18.268], [2.665, 9.039, 23.51], [7.691, 7.884, 16.52], [6.186, 4.699, 19.745], [0.915, 6.458, 22.409], [7.921, 5.082, 23.889], [9.66, 10.299, 21.934], [9.653, 4.659, 19.787], [2.652, 4.816, 19.828], [0.916, 7.888, 23.937], [4.629, 1.577, 11.747], [3.54, 8.013, 14.267], [2.768, 1.753, 15.421], [2.055, 10.372, 15.353], [4.331, 2.462, 16.25], [9.679, 6.003, 18.185], [10.216, 10.557, 12.911], [7.703, 6.976, 14.253], [0.956, 9.03, 20.197], [2.596, 8.659, 18.428], [9.353, 5.127, 14.488], [7.947, 0.584, 20.118], [7.946, 7.163, 18.416], [6.23, 8.928, 14.526], [3.435, 4.662, 12.095], [5.053, 10.791, 13.156], [0.919, 3.634, 20.019], [0.656, 5.088, 16.253], [6.069, 3.399, 18.136], [9.381, 0.693, 15.402], [4.009, 4.579, 14.029], [7.885, 2.169, 17.224]]}, "run_times": ["melt and quench of 2 cells with the learned potential PET-MAD, 64 runs (166 atoms): 2,729 to 7,114 s each on 4 vCPUs (AMD EPYC, Intel Xeon).", "r²SCAN relaxation, 127 runs (166 atoms): 375 to 3,554 s each on 16 vCPUs (AMD EPYC, Intel Xeon).", "HSE06 single point, 3 runs (166 atoms): 745 to 1,917 s each on 16 vCPUs (AMD EPYC, Intel Xeon)."]}